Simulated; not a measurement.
{"formula": "V4SnC2Sb", "space_group": "P-6m2", "property": "magnetic ground state among collinear orders", "method": {"name": "r²SCAN", "program": "dft", "known_error": "On metals of V to Ni other than oxides and halides in our tests, it told rightly whether a magnet has a net moment or is an antiferromagnet in 82 of 96, made strong magnets' net moments 14% too large on average, and gave moments to 13 of 22 that have no magnetic order. Its competing phases and elements may have used any of our builds. Put on one zero, their energies agreed within 0.13 meV per atom in nine of ten, but about one magnetic run in fifty ended in another state."}, "notes": ["The moments are spins alone, and a site's is that within a sphere whose radius is about 0.4 of its atom's shortest bond.", "A label such as V1 counts that element's sites, in the structure's order.", "The values with spin–orbit coupling rest on a further run, with no atom moved and the spins started along c. All the others leave it out.", "Moments that are too large can reverse the polarisation's sign, as they do in iron.", "r²SCAN puts grey tin, the reference for Sn, about 0.1 eV per atom too far below white tin, the metal (against the real difference in Mehl et al., arXiv:2010.07168). So a metal's formation energy can be about 0.1 eV too high for each Sn atom, as our fit to measured intermetallics also finds, with a wide scatter. That changes its energy above the hull only where elemental Sn is a competing phase.", "In our tests r²SCAN made most magnetic metals' net moments too large, a few by over half. A weak moment can be several times too large, and even a large one may not be real."], "caution": "Some of these results are doubtful; see the notes after them.", "values": {"magnetic_order": "ferrimagnetic", "kind_of_order_is_decided_in_this_method": false, "net_moment_μB_per_formula_unit": 0.12, "magnetisation_T": 0.013, "site_moments_μB": {"V1": 0.59, "V2": -0.56}, "spin_polarisation_at_fermi_level_percent": -15, "with_spin_orbit": {"sizes_of_spin_moments_μB": {"V": 0.58}, "net_spin_moment_μB_per_formula_unit": 0.25}, "without_it_on_the_same_k_points": {"sizes_of_spin_moments_μB": {"V": 0.58}, "net_spin_moment_μB_per_formula_unit": 0.26}, "list_of_orders": [{"order": "the ground state's order (spins opposed in all of the V1–V2 pairs at 2.66 Å, none of the V1–V1 pairs at 3.14 Å, none at 4.36 Å and none of the V2–V2 pairs at 4.48 Å)", "energy_meV_per_magnetic_atom": 0}, {"order": "spins opposed in all of the V1–V2 pairs at 2.66 Å, none of the V1–V1 pairs at 3.14 Å, none at 4.36 Å and all of the V2–V2 pairs at 4.48 Å", "energy_meV_per_magnetic_atom": 0.6}, {"order": "spins opposed in 1/3 of the V1–V2 pairs at 2.66 Å, 2/3 of the V1–V1 pairs at 3.14 Å, none at 4.36 Å and none of the V2–V2 pairs at 4.48 Å (0.3 μB on V)", "energy_meV_per_magnetic_atom": 11.9}]}, "structure": {"cell": {"a": 3.139, "c": 12.736}, "sites": [["V", "2g", 0, 0, 0.3288], ["V", "2h", "1/3", "2/3", 0.1757], ["Sn", "1a", 0, 0, 0], ["C", "2i", "2/3", "1/3", 0.2524], ["Sb", "1d", "1/3", "2/3", 0.5]], "relaxed_in": "r²SCAN", "starting_structure": "a calculated one from the Open Quantum Materials Database"}, "ground_state": {"method": "r²SCAN", "program": "dft", "energy_above_hull_meV_per_atom": 90}, "notes_on_the_results": {"notes": ["Another order lies about as low in the rougher runs, and the net moment is small, so the kind of order isn't decided.", "By their coarse meshes of k-points, the list's energies can be several meV off.", "The polarisation is averaged over about 0.1 eV, and is negative since it favours the minority spin.", "Spins are opposed in all of the V1–V2 pairs at 2.66 Å and in none of the V1–V1 pairs at 3.14 Å.", "No state is clearly lower than this one, of those found from 17 collinear starts. The list's distances and energies, per V, are from rougher runs with fewer k-points, on the structure relaxed from parallel spins. Some spins of a parallel start turned over by themselves, so there is no relaxed parallel state to compare with. The list leaves out further states, from +12.3 up.", "Its states at the Fermi level have no value with spin–orbit coupling, since the ground state and the further runs with it and without it don't all have the same net moment, which may or may not be the coupling's doing."]}}